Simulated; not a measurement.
{"formula": "Cu3Al2Se6", "space_group": "I-42d", "property": "electric field gradients and quadrupole couplings", "method": {"name": "r²SCAN", "program": "dft", "known_error": "In our tests on 74 crystals, 83 quadrupole couplings of various elements lay typically 10% from the measured ones, and within 25% four times in five, though small ones can be far off."}, "caution": "Some of these results are doubtful; see the notes after them.", "structure": {"cell": {"a": 5.44, "c": 33.046}, "sites": [["Cu", "4a", 0, 0, 0], ["Cu", "8c", 0, 0, 0.3312], ["Al", "8c", 0, 0, 0.1698], ["Se", "8d", 0.2539, 0.25, 0.125], ["Se", "16e", 0.2375, 0.7433, 0.7106]], "relaxed_in": "r²SCAN", "starting_structure": "a calculated one from the Materials Project"}, "values": {"sites": null}, "ground_state": {"method": "r²SCAN", "program": "dft", "energy_above_hull_meV_per_atom": 92, "magnetic_order": "none"}, "notes_on_the_results": {"notes": ["The gradients are for atoms at rest. Vzz is the tensor's principal value of largest size, in 10²¹ V/m², and η its asymmetry. C_Q is the size of eQVzz/h, for ⁶³Cu, which has spin 3/2 and Q = −220 mb (Stone, IAEA, INDC(NDS)-0833, 2021). A site's number counts its element's sites in the structure's order. None is given as a value, since a gradient at Cu didn't settle.", "The gradient at Cu1 didn't settle, since its Vzz of about −0.16 changes by 0.04 on a coarser mesh of k-points.", "At Cu2, Vzz = +2.03 at right angles to c and η = 0.59, so ⁶³Cu has C_Q = 10.8 MHz and its NQR line at 5.69 MHz.", "By Löwdin's projections, Cu2's d orbitals hold 9.68 electrons, and dxy + dx²−y² − (dxz + dyz)/2 − dz² is +0.01, with z along the axis of Vzz. These counts move charge from anions to cations, so they compare only between sites with like neighbours, and to about 0.03 electron. A positive imbalance makes Vzz more positive, but uneven p orbitals, which aren't counted, often outweigh it.", "Vzz at other sites: Al +1.45 (with η = 0.95, so of unsure sign), Se1 +5.52, Se2 −5.83 (with η = 0.85, so of unsure sign).", "At another element's site that isn't called unsure, a coarser mesh of k-points may change the gradient by up to a quarter, or by 0.04 × 10²¹ V/m² where it is small."]}, "run_times": {"this_property": ["r²SCAN single point with electric field gradients, 2 runs (22 atoms): 37 s (243 k-points) and 88 s (400 k-points) on 16 vCPUs (Intel Xeon).", "r²SCAN single point (22 atoms, 243 k-points): 55 s on 16 vCPUs (Intel Xeon).", "Together these used 48 vCPU-minutes."]}}